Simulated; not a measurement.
{"material": "I4₁md NbP(103) on P-6m2 MoC(10-10)", "family": "joints between two conductors", "design": {"substrate": "MoC", "film": "NbP", "fit": 1}, "method": "One abrupt interface between two stoichiometric slabs in vacuum, at 0 K, with the film strained to the substrate. Indices are on the axes of each space group's standard setting. Each crystal was relaxed beforehand in r²SCAN+rVV10 in VASP. The learned potential PET-MAD ranked its faces and endings, and with D3 chose the arrangement, and but for magnetic metals and some other magnets set the film's thinning and inner displacements and each slab's far face, which DFT holds as they are. r²SCAN+rVV10 in our DFT code (PAW, 480 eV, dipole correction) relaxed up to 6 Å on each side of the interface, and the same atoms of each slab alone, for up to three pairs of endings. The values are those of the pair with the highest work of separation less the cost of its two cuts, which is the potential's less what the bare slabs gain in DFT.", "check_against_measurements": {"summary": "The works were compared with published values for 30 pairs. The 6 pairs of solid elements, whose values rest on estimated surface energies, were 0.27 J/m² off (root mean square), but the 24 of a metal on a carbide, nitride or boride, mostly measured as liquid drops and then raised by 28% (the median by which the solid metals' calculated surface energies exceed their liquids' measured surface tensions), were 1.3 J/m² too high on average, and their differences hardly beat predicting none (1.15 against 1.26 J/m²). The work functions of 41 faces, nearly all of elements, were 0.31 eV off, and 0.11 eV too low on average. Works between other compounds, and the distance, are unchecked. About a fifth of the library was added after this comparison: most of its magnets, ordered alloys and semimetals, every crystal of over 24 atoms, and those with Pr, Nd or a noble gas.", "properties": {"work of separation": {"bar": "missed, with an error in a change of 1.18 J/m², against a bar of 0.45 and 1.44 for predicting no change", "least_change_taken_as_resolved": "1.45 J/m²"}, "contact potential": {"bar": "missed, with an error in a change of 0.41 eV, against a bar of 0.30 and 0.82 for predicting no change", "least_change_taken_as_resolved": "0.45 eV"}}}, "warnings": ["Nothing tests how far the two crystals would react in time, or whether this interface could be grown. Other faces, endings or oxygen contents can give very different values."], "substrate": {"formula": "MoC", "space_group": "P-6m2", "lattice_lengths_A": [2.909, 2.909, 2.82], "face": "(10-10)", "cells_in_the_ending": 1, "outer_planes_before_relaxing": "C, Mo at 0.8 Å, C at 2.5 Å", "on_the_relaxed_bare_face": "each element's outermost atom lies at a depth of 0.0 Å for C and 0.6 Å for Mo", "bare_work_function_eV": 5.35}, "film": {"formula": "NbP", "space_group": "I4_1md", "lattice_lengths_A": [3.334, 3.334, 11.399], "face": "(103)", "cells_in_the_ending": 1, "outer_planes_before_relaxing": "P, NbP at 0.6 Å, Nb at 1.3 Å, P at 2.5 Å", "on_the_relaxed_bare_face": "each element's outermost atom lies at a depth of 0.0 Å for P and 0.6 Å for Nb", "note": "The lattice lengths are the unstrained crystal's, and the bare levels the strained film's.", "bare_work_function_eV": 5.0}, "fit": "3 cells of NbP(103) on 10 of MoC(10-10), with [3-1-1] along [1-213], in 82.0 Å² and 160 atoms; the film is strained by +4.6% and +3.4% in the plane and −2.3% along its normal", "values": {"work_of_separation_J_per_m2": 3.33, "shortest_distance_across_A": 1.77, "contact_potential_eV": -0.35}, "standard_errors": {}, "definitions": {"work_of_separation_J_per_m2": "The energy to part the interface into two relaxed slabs, with the film still strained.", "shortest_distance_across_A": "The shortest distance between an atom of the substrate and one of the film.", "contact_potential_eV": "The film's work function less the substrate's, on the bare faces that join."}, "search": ["the learned potential PET-MAD, with D3's dispersion, relaxed 32 placings, and has a work of separation of 3.16 J/m² for this one", "MoC ends, before relaxing and in one cell of its face, in C, Mo at 0.8 Å, C at 2.5 Å", "NbP ends, before relaxing and in one cell of its face, in P, NbP at 0.6 Å, Nb at 1.3 Å, P at 2.5 Å"], "other_endings": [], "bonding": "shortest distance across 1.77 Å (P–C, the film's atom first); contacts within 1.17 times their covalent radii and 0.7 Å of both atoms' shortest: P–C 7.3 per nm² at 1.77–1.86 Å, Nb–C 7.3 per nm² at 2.21–2.51 Å, P–Mo 1.2 per nm² at 2.51 Å, Nb–Mo 1.2 per nm² at 2.80 Å", "structure": {"cell_A": [[5.639, 5.818, 0.0], [-5.639, 8.726, 0.0], [0.0, 0.0, 35.84]], "symbols": "Mo C Mo C Mo C Mo C Mo C Mo C Mo C Mo C Mo C Mo C Mo C Mo C Mo C Mo C Mo C Mo C Mo C Mo C Mo C Mo C Mo C Mo C Mo C Mo C Mo C Mo C Mo C Mo C Mo C Mo C Mo C Mo C Mo C Mo C Mo C Mo C Mo C Mo C Mo C Mo C Mo C Mo C Mo C Mo C Mo C Mo C Mo C Mo C Mo C Mo C Nb Nb P P Nb Nb P P Nb Nb P P Nb Nb P P Nb Nb P P Nb Nb P P Nb Nb P P Nb Nb P P Nb Nb P P Nb Nb P P Nb Nb P P Nb Nb P P Nb Nb P P Nb Nb P P Nb Nb P P", "substrate_atoms": 100, "positions_from_the_learned_potential_A": [[-2.82, 8.72, 6.69], [-1.41, 7.27, 7.39], [-2.82, 7.27, 9.11], [-1.41, 5.82, 9.95], [-2.82, 8.73, 11.63], [-1.41, 7.27, 12.47], [-2.81, 7.27, 14.16], [-1.41, 5.82, 15.03], [-2.85, 5.8, 16.7], [-1.46, 7.26, 17.56], [-2.82, 11.63, 6.69], [-1.41, 10.18, 7.39], [-2.82, 10.18, 9.11], [-1.41, 8.73, 9.95], [-2.82, 11.64, 11.63], [-1.41, 10.18, 12.47], [-2.82, 10.18, 14.14], [-1.41, 8.72, 15.0], [-2.82, 8.74, 16.7], [-1.43, 10.18, 17.43], [-0.0, 2.9, 6.69], [-4.23, 10.18, 7.39], [-0.0, 1.45, 9.11], [-4.23, 8.73, 9.95], [-0.0, 2.91, 11.63], [1.41, 1.45, 12.47], [0.01, 1.46, 14.13], [-4.19, 8.73, 14.95], [-5.62, 8.74, 16.56], [1.39, 1.45, 17.39], [-0.0, 5.81, 6.69], [1.41, 4.36, 7.39], [-0.0, 4.36, 9.11], [1.41, 2.91, 9.95], [-0.0, 5.82, 11.63], [1.41, 4.36, 12.47], [0.0, 4.37, 14.16], [1.42, 2.92, 14.99], [0.02, 2.92, 16.66], [1.47, 4.38, 17.42], [-0.0, 8.72, 6.69], [1.41, 7.27, 7.39], [-0.0, 7.27, 9.11], [1.41, 5.82, 9.95], [0.0, 8.73, 11.63], [1.41, 7.27, 12.47], [-0.0, 7.27, 14.15], [1.38, 5.82, 14.97], [-0.02, 5.81, 16.69], [1.45, 7.26, 17.36], [-0.0, 11.63, 6.69], [1.41, 10.18, 7.39], [-0.0, 10.18, 9.11], [1.41, 8.73, 9.95], [0.0, 11.64, 11.63], [1.41, 10.18, 12.47], [-0.0, 10.17, 14.15], [1.39, 8.73, 14.98], [-0.02, 8.71, 16.68], [1.38, 10.16, 17.52], [-0.0, 14.54, 6.69], [-4.23, 7.27, 7.39], [-0.0, 13.09, 9.11], [1.41, 11.64, 9.95], [0.0, 14.54, 11.63], [-4.23, 7.27, 12.47], [0.01, 13.09, 14.13], [1.42, 11.62, 14.98], [-0.0, 11.64, 16.57], [-4.3, 7.27, 17.39], [2.82, 5.81, 6.69], [-1.41, 13.08, 7.39], [2.82, 4.36, 9.11], [-1.41, 11.64, 9.95], [2.82, 5.82, 11.63], [4.23, 4.36, 12.47], [2.82, 4.37, 14.13], [-1.43, 11.64, 14.95], [2.84, 2.93, 16.65], [4.26, 4.43, 17.32], [2.82, 8.72, 6.69], [4.23, 7.27, 7.39], [2.82, 7.27, 9.11], [4.23, 5.82, 9.95], [2.82, 8.73, 11.63], [4.23, 7.27, 12.47], [2.82, 7.27, 14.14], [4.23, 5.82, 14.92], [2.83, 5.85, 16.6], [4.26, 7.3, 17.34], [-2.82, 5.81, 6.69], [-1.41, 4.36, 7.39], [2.82, 10.18, 9.11], [-1.41, 2.91, 9.95], [-2.82, 5.82, 11.63], [-1.41, 4.36, 12.47], [-2.81, 4.36, 14.16], [-1.39, 2.92, 14.97], [2.85, 8.74, 16.59], [-1.41, 4.35, 17.57], [-1.95, 12.19, 29.1], [-4.68, 8.28, 28.79], [-2.63, 9.68, 29.15], [0.43, 11.68, 28.57], [1.88, 2.27, 27.14], [-0.93, 12.86, 26.59], [-4.37, 8.52, 26.44], [-1.54, 10.38, 25.94], [-3.75, 6.85, 24.64], [-2.79, 11.64, 24.09], [-0.62, 13.09, 24.04], [-3.4, 9.15, 23.47], [-0.02, 11.43, 22.23], [-2.78, 7.49, 21.61], [-2.55, 11.82, 21.58], [0.37, 13.71, 21.09], [-1.93, 10.14, 19.7], [1.02, 11.99, 19.3], [-2.55, 7.66, 19.02], [-1.43, 12.52, 19.0], [1.81, 6.37, 29.1], [-0.92, 2.46, 28.79], [1.13, 3.86, 29.15], [4.19, 5.86, 28.57], [-0.0, 5.18, 27.14], [2.83, 7.04, 26.59], [-0.61, 2.7, 26.44], [2.22, 4.57, 25.94], [0.01, 1.03, 24.64], [0.97, 5.82, 24.09], [3.14, 7.27, 24.04], [0.36, 3.33, 23.49], [3.73, 5.59, 22.2], [0.95, 1.64, 21.62], [1.21, 6.02, 21.6], [4.11, 7.91, 21.13], [1.74, 4.3, 19.7], [4.54, 6.21, 19.24], [1.13, 1.86, 19.12], [2.18, 6.81, 18.96], [-0.07, 9.28, 29.1], [-2.8, 5.37, 28.79], [-0.75, 6.77, 29.15], [2.31, 8.77, 28.57], [-1.88, 8.09, 27.14], [0.95, 9.95, 26.59], [-2.49, 5.61, 26.44], [0.34, 7.48, 25.94], [-1.87, 3.94, 24.64], [-0.91, 8.73, 24.09], [1.26, 10.18, 24.04], [-1.53, 6.25, 23.49], [1.86, 8.5, 22.24], [-0.93, 4.56, 21.65], [-0.65, 8.93, 21.6], [2.24, 10.83, 21.18], [-0.11, 7.26, 19.72], [2.86, 9.22, 19.36], [-0.66, 4.83, 19.19], [0.43, 9.59, 19.01]], "relaxed_positions_A": [[-2.82, 8.72, 6.69], [-1.41, 7.27, 7.39], [-2.82, 7.27, 9.11], [-1.41, 5.82, 9.95], [-2.82, 8.73, 11.63], [-1.41, 7.27, 12.47], [-2.81, 7.27, 14.16], [-1.4, 5.81, 15.03], [-2.85, 5.82, 16.69], [-1.45, 7.28, 17.54], [-2.82, 11.63, 6.69], [-1.41, 10.18, 7.39], [-2.82, 10.18, 9.11], [-1.41, 8.73, 9.95], [-2.82, 11.64, 11.63], [-1.41, 10.18, 12.47], [-2.82, 10.18, 14.14], [-1.41, 8.72, 14.99], [-2.82, 8.74, 16.67], [-1.45, 10.18, 17.41], [-0.0, 2.9, 6.69], [-4.23, 10.18, 7.39], [-0.0, 1.45, 9.11], [-4.23, 8.73, 9.95], [0.0, 2.91, 11.63], [1.41, 1.45, 12.47], [0.0, 1.46, 14.14], [-4.21, 8.73, 14.96], [-5.63, 8.73, 16.58], [1.38, 1.46, 17.37], [-0.0, 5.81, 6.69], [1.41, 4.36, 7.39], [-0.0, 4.36, 9.11], [1.41, 2.91, 9.95], [0.0, 5.82, 11.63], [1.41, 4.36, 12.47], [-0.0, 4.37, 14.15], [1.41, 2.91, 14.98], [0.0, 2.92, 16.66], [1.47, 4.37, 17.4], [-0.0, 8.72, 6.69], [1.41, 7.27, 7.39], [-0.0, 7.27, 9.11], [1.41, 5.82, 9.95], [0.0, 8.73, 11.63], [1.41, 7.27, 12.47], [-0.0, 7.26, 14.16], [1.39, 5.82, 14.98], [-0.0, 5.82, 16.7], [1.46, 7.25, 17.38], [-0.0, 11.63, 6.69], [1.41, 10.18, 7.39], [-0.0, 10.18, 9.11], [1.41, 8.73, 9.95], [0.0, 11.64, 11.63], [1.41, 10.18, 12.47], [-0.0, 10.17, 14.14], [1.4, 8.73, 14.98], [-0.01, 8.72, 16.66], [1.4, 10.18, 17.51], [-0.0, 14.54, 6.69], [-4.23, 7.27, 7.39], [-0.0, 13.09, 9.11], [1.41, 11.64, 9.95], [0.0, 14.54, 11.63], [-4.23, 7.27, 12.47], [0.0, 13.09, 14.13], [1.42, 11.63, 14.97], [0.01, 11.65, 16.58], [-4.29, 7.26, 17.39], [2.82, 5.81, 6.69], [-1.41, 13.08, 7.39], [2.82, 4.36, 9.11], [-1.41, 11.64, 9.95], [2.82, 5.82, 11.63], [4.23, 4.36, 12.47], [2.82, 4.36, 14.13], [-1.42, 11.63, 14.93], [2.82, 2.93, 16.61], [4.24, 4.39, 17.27], [2.82, 8.72, 6.69], [4.23, 7.27, 7.39], [2.82, 7.27, 9.11], [4.23, 5.82, 9.95], [2.82, 8.73, 11.63], [4.23, 7.27, 12.47], [2.82, 7.27, 14.13], [4.23, 5.82, 14.92], [2.84, 5.84, 16.58], [4.26, 7.26, 17.36], [-2.82, 5.81, 6.69], [-1.41, 4.36, 7.39], [2.82, 10.18, 9.11], [-1.41, 2.91, 9.95], [-2.82, 5.82, 11.63], [-1.41, 4.36, 12.47], [-2.82, 4.36, 14.16], [-1.39, 2.92, 14.98], [2.83, 8.73, 16.62], [-1.42, 4.34, 17.59], [-1.99, 12.19, 29.13], [-4.71, 8.28, 28.82], [-2.66, 9.68, 29.18], [0.39, 11.68, 28.6], [1.84, 2.27, 27.17], [-0.97, 12.86, 26.62], [-4.41, 8.52, 26.48], [-1.58, 10.38, 25.97], [-3.79, 6.85, 24.67], [-2.83, 11.64, 24.12], [-0.66, 13.09, 24.07], [-3.44, 9.15, 23.5], [-0.07, 11.43, 22.25], [-2.82, 7.49, 21.62], [-2.56, 11.83, 21.6], [0.33, 13.72, 21.11], [-1.92, 10.18, 19.69], [1.02, 11.99, 19.31], [-2.51, 7.65, 19.02], [-1.38, 12.57, 18.96], [1.77, 6.37, 29.13], [-0.95, 2.46, 28.82], [1.1, 3.86, 29.18], [4.15, 5.86, 28.6], [-0.04, 5.18, 27.17], [2.79, 7.04, 26.62], [-0.65, 2.7, 26.48], [2.18, 4.57, 25.97], [-0.03, 1.04, 24.67], [0.93, 5.82, 24.12], [3.1, 7.27, 24.07], [0.33, 3.33, 23.51], [3.69, 5.59, 22.22], [0.92, 1.63, 21.63], [1.21, 6.01, 21.63], [4.08, 7.93, 21.14], [1.77, 4.31, 19.69], [4.56, 6.25, 19.3], [1.22, 1.88, 19.11], [2.21, 6.82, 18.98], [-0.11, 9.28, 29.13], [-2.83, 5.37, 28.82], [-0.78, 6.77, 29.18], [2.27, 8.77, 28.6], [-1.92, 8.09, 27.17], [0.91, 9.95, 26.62], [-2.53, 5.61, 26.48], [0.3, 7.48, 25.97], [-1.91, 3.94, 24.67], [-0.95, 8.73, 24.12], [1.22, 10.18, 24.07], [-1.56, 6.26, 23.51], [1.84, 8.49, 22.25], [-0.95, 4.58, 21.65], [-0.68, 8.93, 21.62], [2.22, 10.83, 21.23], [-0.06, 7.31, 19.71], [2.81, 9.26, 19.36], [-0.63, 4.84, 19.17], [0.4, 9.61, 18.97]], "largest_force_eV_per_A": 0.032}, "run_times": ["structure search with the learned potential PET-MAD and D3 (160 atoms): 282 s on 16 vCPUs (AMD EPYC).", "r²SCAN+rVV10 relaxation of a slab in our DFT code, 3 runs (60 to 160 atoms): 57 to 303 s each on 16 vCPUs (Intel Xeon).", "r²SCAN+rVV10 single point of a slab in our DFT code, 3 runs (60 to 160 atoms): 75 to 278 s each on 16 vCPUs (Intel Xeon)."]}